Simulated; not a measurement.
{"formula": "Ca3Cu3Ga8", "space_group": "Immm", "property": "electric field gradients and quadrupole couplings", "method": {"name": "r²SCAN", "program": "dft", "known_error": "In our tests on 74 crystals, 83 quadrupole couplings of various elements lay typically 10% from the measured ones, and within 25% four times in five, though small ones can be far off."}, "caution": "Some of these results are doubtful; see the notes after them.", "structure": {"cell": {"a": 4.216, "b": 9.665, "c": 12.228}, "sites": [["Ca", "2a", 0, 0, 0], ["Ca", "4i", 0, 0, 0.3061], ["Cu", "2d", 0.5, 0, 0.5], ["Cu", "4h", 0, 0.198, 0.5], ["Ga", "8l", 0, 0.2879, 0.1261], ["Ga", "8l", 0, 0.3629, 0.3396]], "relaxed_in": "r²SCAN", "starting_structure": "a calculated one from the Alexandria database"}, "values": {"sites": null}, "ground_state": {"method": "r²SCAN", "program": "dft", "energy_above_hull_meV_per_atom": 20, "magnetic_order": "none"}, "notes_on_the_results": {"notes": ["The gradients are for atoms at rest. Vzz is the tensor's principal value of largest size, in 10²¹ V/m², and η its asymmetry. C_Q is the size of eQVzz/h, for ⁶³Cu, which has spin 3/2 and Q = −220 mb (Stone, IAEA, INDC(NDS)-0833, 2021). A site's number counts its element's sites in the structure's order. None is given as a value, since a gradient at Cu didn't settle.", "The gradient at Cu1 didn't settle, since its Vzz of about −0.48 changes by 0.14 on a coarser mesh of k-points.", "The gradient at Cu2 didn't settle, since its Vzz of about +0.18 changes by 0.13 on a coarser mesh of k-points.", "Vzz at other sites: Ca1 −0.57, Ca2 +1.13, Ga1 +4.33, Ga2 +3.46.", "At another element's site that isn't called unsure, a coarser mesh of k-points may change the gradient by up to a quarter, or by 0.04 × 10²¹ V/m² where it is small."]}, "run_times": {"this_property": ["r²SCAN single point with electric field gradients, 2 runs (14 atoms): 15 s (375 k-points) and 23 s (768 k-points) on 16 vCPUs."]}}